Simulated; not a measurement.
{"formula": "Sr4Ca3Mg", "space_group": "P4/mmm", "property": "surface energy and work function", "of": {"face": "(0 0 1)", "terminations": ["Sr, with Ca at 2.84 Å, Sr at 5.68 Å, Ca at 8.53 Å, Sr at 11.39 Å and Mg at 13.46 Å beneath it as cut", "Ca, with Sr at 2.86 Å and Mg at 4.93 Å beneath it as cut"]}, "method": {"name": "r²SCAN on a slab", "program": "dft", "known_error": "In our r²SCAN tests, work functions were 0.2 eV too low on average and up to 0.7 (37 faces of 16 crystals), and five elements' mean surface energies within 21% of measurement; compounds' are untested."}, "notes": ["The surface stress is rough: in our test on one face of a metal, it went from 0.8 to 1.9 N/m with the mesh and the thickness.", "The cut breaks 22.8 Sr–Ca (4.11 Å) bonds per nm², for the two new faces together.", "The slab's two sides differ, so its energy and stress are their means, and any pair of numbers is in the order of the terminations.", "The slab is bare and stoichiometric. A learned potential (PET-OMat) chose its cut and starting positions, from which r²SCAN relaxed it, with its middle held. A reconstruction may have been missed, and no other thickness was tried."], "structure": {"cell": {"a": 4.19, "c": 21.239}, "sites": [["Sr", "2g", 0, 0, 0.1338], ["Sr", "2g", 0, 0, 0.4023], ["Ca", "1c", 0.5, 0.5, 0], ["Ca", "2h", 0.5, 0.5, 0.2677], ["Mg", "1d", 0.5, 0.5, 0.5]], "relaxed_in": "r²SCAN", "starting_structure": "a calculated one from the Alexandria database", "slab": {"atoms": 8, "thickness_A": 21.2, "surface_cell": {"a": 4.19, "b": 4.19, "gamma": 90.0}}}, "values": {"mean_surface_energy_J_per_m2": 0.43, "work_function_eV": [2.58, 2.73], "mean_tensile_surface_stress_averaged_over_directions_N_per_m": 0.3, "outer_atoms_move_out_from_slab_middle_A": [{"Sr": -0.07}, {"Ca": -0.06}]}, "ground_state": {"method": "r²SCAN", "program": "dft", "energy_above_hull_meV_per_atom": 38, "magnetic_order": "none"}, "notes_on_the_results": {"notes": ["Another cut of this face gives 0.42 J/m², as the mean of its two sides."]}, "run_times": {"this_property": ["The learned potential PET-OMat, first guess at the structure, which DFT may not use (8 atoms): 14 s on 4 vCPUs (AMD EPYC).", "The learned potential PET-OMat, screening and relaxations of candidate slabs, 3 runs (at most 112 atoms): from 32 s (1 face) to 3.9 min (15 faces) on 16 vCPUs, summing to 5.5 min.", "r²SCAN relaxation in a fixed cell, 9 runs (cell with vacuum): from 16 s (8 atoms, 81 k-points, 3 steps) to 3.1 min (24 atoms, 18 k-points, 6 steps) on 16 vCPUs (Intel Xeon), summing to 18 min.", "r²SCAN single point, 2 runs (8 atoms, 169 k-points, cell with vacuum): 33 to 34 s each on 4 vCPUs (Intel Xeon).", "r²SCAN single point, 11 runs: from 12 s (8 atoms, 676 k-points) to 3.3 min (48 atoms, 26 k-points, cell with vacuum) on 16 vCPUs, summing to 12 min.", "Together these used 9.7 vCPU-hours.", "These runs were for 9 cuts of its faces together."]}}